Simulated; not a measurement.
{"conductor": "NiSi2 (fluorite)", "boundary": "Σ3 (110)/(114)[1-10] asymmetric tilt boundary", "disorientation_deg": 60.0, "series": ["The resistance of grain boundaries in NiSi2 (fluorite): the misorientation of the (111) twin, on other planes through [1-10]", "The resistance of the Σ3 (110)/(114)[1-10] asymmetric tilt boundary in cubic conductors"], "method": "Landauer transmission at zero bias between two semi-infinite perfect crystals, from plane-wave PAW DFT in our DFT code, in r²SCAN, PBEsol and LAK (the meta-GGA of Lebeda, Aschebrock and Kümmel), all on one structure. The junction's potential comes from a slab of 267 atoms, with about 15 Å or more of each crystal, k-points that span 57 Å or more, Fermi–Dirac occupations at 300 K and no search for lower electronic states. Each crystal's potential comes from a bulk run of its own. The plane waves fade out smoothly around 480 eV in r²SCAN, 360 eV in PBEsol and 570 eV in LAK. The conductance per area, G, is averaged over the electrons' energies at 300 K, with the atoms at rest, and is summed over 564 inequivalent k-points in r²SCAN, which the program refined. With G₁ and G₂ the perfect crystals' ballistic conductances, the specific resistance is 1/G − (1/G₁ + 1/G₂)/2, a formula that takes the arriving electrons' directions to be randomised. 1 fΩ m² is 10⁻¹⁵ Ω m². In r²SCAN, PBEsol and LAK we left out the program's second self-consistent run, at 300 K and on refined k-points.", "structure_found_by": "The clean boundary is flat, ordered and at 0 K. 5,118 trials on interatomic potentials, ranked by the learned potential PET-MAD, proposed its forms, at the crystal's own composition. r²SCAN relaxed the best in a periodic bicrystal, whose boundaries are about 14 Å apart, and this is the lowest that ended soundly, or the simplest that ties with it. It was then set between two perfect crystals at r²SCAN's lattice, which were held at the offset of that bicrystal's grains, and r²SCAN relaxed the 26 Å between them again, in a slab with about 7 Å or more of each.", "tests": "On 15 ordered grain boundaries in 11 conductors, 25 Å of each crystal in the slab changed the resistance by at most 0.5%. Relaxing a region about 10 Å thicker around each of those boundaries changed its resistance by at most 2%. As a second code, SIESTA with TBtrans repeated 200 of our smaller ordered boundaries in PBEsol, on the same structures and by the same formula. Of those, 95 had a guest, and 183 were drawn at random. It gave no result on 2 more. Our DFT code's whole resistance differed from SIESTA's by a median 1.3%, and by at most 20%.", "lab_check": "We found no usable measurement of the resistance of a boundary or fault in such a compound. On elemental metals' clean boundaries this method missed its lab check, as in earlier studies, since real polycrystals resisted up to several times as much.", "results": {"r²SCAN": {"specific_resistance_fOhm_m2": 3.36, "conductance_per_fOhm_m2": 0.1914, "perfect_crystal's_ballistic_conductance_per_fOhm_m2": {"lower grain": 0.537, "upper grain": 0.533}, "percent_of_channels_reflected": {"lower grain": 64.4, "upper grain": 64.1}, "percent_that_must_reflect_for_want_of_a_channel_at_the_same_wavevector_of_this_cell": {"lower grain": 14.0, "upper grain": 14.0}, "program's_estimate_of_the_k_sum's_error_in_the_conductance_percent": 0.7}, "PBEsol": {"specific_resistance_fOhm_m2": 2.72, "conductance_per_fOhm_m2": 0.2236, "perfect_crystal's_ballistic_conductance_per_fOhm_m2": 0.572, "percent_of_channels_reflected": 60.9, "percent_that_must_reflect_for_want_of_a_channel_at_the_same_wavevector_of_this_cell": 13.0, "program's_estimate_of_the_k_sum's_error_in_the_conductance_percent": 0.8}, "LAK": {"specific_resistance_fOhm_m2": 3.79, "conductance_per_fOhm_m2": 0.1747, "perfect_crystal's_ballistic_conductance_per_fOhm_m2": {"lower grain": 0.519, "upper grain": 0.512}, "percent_of_channels_reflected": {"lower grain": 66.4, "upper grain": 65.9}, "percent_that_must_reflect_for_want_of_a_channel_at_the_same_wavevector_of_this_cell": {"lower grain": 14.0, "upper grain": 13.0}, "program's_estimate_of_the_k_sum's_error_in_the_conductance_percent": 0.6}}, "range_across_methods_as_percent_of_their_mean": 32.3, "resistivity_that_one_such_boundary_across_a_line_every_10_nm_would_add_uOhm_cm": {"r²SCAN": 33.6, "PBEsol": 27.2, "LAK": 37.9}, "copper_calculated_likewise": {"boundary": "Σ5 (210)[001] symmetric tilt boundary", "specific_resistance_fOhm_m2": {"r²SCAN": 0.142, "PBEsol": 0.14, "LAK": 0.146}, "this_boundary's_over_that": {"r²SCAN": 24, "PBEsol": 19, "LAK": 26}}, "the_boundary": {"about": "In r²SCAN, for the clean boundary in the periodic bicrystal. A bond joins unlike atoms within 2.92 Å. An atom is disturbed if its neighbours lie, as a root mean square, over a tenth of the shortest bond from their places in either grain.", "lattice_constants_A": [5.386, 5.386, 5.386], "energy_J_m2": 0.861, "excess_volume_A3_per_A2": 0.33, "repeat's_area_A2": 61.5, "the_boundary's_plane_is": "no mirror or glide plane", "disturbed_atoms_per_nm2": 48.7, "net_bonds_missing_per_nm2": 11.4, "shortest_distances_A": {"bicrystal": {"Ni–Ni": 2.42, "Ni–Si": 2.2, "Si–Si": 2.36}, "bulk": {"Ni–Ni": 3.81, "Ni–Si": 2.33, "Si–Si": 2.69}}}, "its_electrons": {"method": "r²SCAN", "percent_reflected_at_0.15_eV_below_the_Fermi_level_at_it_and_0.15_eV_above": [63, 64, 67], "least_and_most_Bader_charge_e": {"between_the_crystals": {"Si": [0.23, 0.6], "Ni": [-1.05, -0.76]}, "in_the_lower_crystal": {"Si": 0.49, "Ni": -0.99}}}, "structure": {"repeat_in_the_plane_A": [[3.8085, 0.0, 0.0], [0.0, 16.1583, 0.0]], "lower_crystal": {"fills_the_heights_below_A": 0.447, "vectors_A": [[-3.8085, 0.0, 0.0], [0.0, -5.3861, 0.0], [1.9043, 2.693, 1.9043]], "atoms_A": [["Ni", 0.0, 8.079, 7.112], ["Si", 0.0, 6.733, 9.016], ["Si", 0.0, 4.04, 12.825]]}, "atoms_between_A": [["Si", 0.0, 4.035, 1.399], ["Si", 0.0, 14.804, 1.403], ["Si", 0.0, 9.433, 1.394], ["Si", 0.0, 12.126, 1.404], ["Si", 0.0, 6.742, 1.399], ["Si", 0.0, 1.341, 1.394], ["Ni", 1.904, -0.006, 1.398], ["Ni", 1.904, 10.78, 1.4], ["Ni", 1.904, 5.388, 1.392], ["Si", 1.904, 6.746, 3.288], ["Si", 1.904, 1.336, 3.306], ["Si", 1.904, 12.123, 3.318], ["Si", 1.904, 14.804, 3.307], ["Si", 1.904, 9.448, 3.317], ["Si", 1.904, 4.025, 3.283], ["Ni", 0.0, 2.679, 3.301], ["Ni", 0.0, 13.465, 3.311], ["Ni", 0.0, 8.101, 3.302], ["Si", 0.0, 9.455, 5.2], ["Si", 0.0, 4.03, 5.193], ["Si", 0.0, 14.806, 5.223], ["Si", 0.0, 1.32, 5.195], ["Si", 0.0, 12.145, 5.241], ["Si", 0.0, 6.729, 5.177], ["Ni", 1.904, 5.377, 5.174], ["Ni", 1.904, -0.015, 5.212], ["Ni", 1.904, 10.801, 5.244], ["Si", 1.904, 3.999, 7.063], ["Si", 1.904, 6.738, 7.061], ["Ni", 0.0, 2.658, 7.074], ["Si", 1.904, 1.324, 7.125], ["Ni", 0.0, 8.084, 7.063], ["Si", 1.904, 14.823, 7.154], ["Ni", 0.0, 13.497, 7.132], ["Si", 1.904, 9.445, 7.131], ["Si", 1.904, 12.159, 7.174], ["Ni", 1.904, 5.343, 8.914], ["Si", 0.0, 4.009, 8.98], ["Si", 0.0, 6.705, 8.95], ["Si", 0.0, 9.499, 8.932], ["Si", 0.0, 1.348, 9.035], ["Ni", 1.904, 0.017, 9.04], ["Ni", 1.904, 10.803, 9.039], ["Si", 0.0, 14.806, 9.094], ["Si", 0.0, 12.141, 9.089], ["Ni", 0.0, 8.131, 10.703], ["Si", 1.904, 6.803, 10.739], ["Ni", 0.0, 2.716, 10.887], ["Si", 1.904, 4.085, 10.93], ["Ni", 0.0, 13.444, 10.918], ["Si", 1.904, 9.502, 10.976], ["Si", 1.904, 1.344, 10.988], ["Si", 1.904, 14.762, 10.999], ["Si", 1.904, 12.112, 11.229], ["Ni", 1.904, 5.615, 12.595], ["Si", 0.0, 4.325, 12.662], ["Si", 0.0, 9.205, 12.668], ["Si", 0.0, 1.214, 12.791], ["Ni", 1.904, 16.12, 12.825], ["Si", 0.0, 14.629, 12.992], ["Ni", 1.904, 10.464, 13.141], ["Si", 0.0, 6.858, 13.201], ["Si", 1.904, 12.725, 13.753], ["Si", 0.0, 10.969, 14.45], ["Si", 0.0, 2.884, 14.527], ["Ni", 1.904, 6.929, 14.624], ["Si", 1.904, 0.89, 14.965], ["Ni", 0.0, 13.245, 15.028], ["Si", 1.904, 9.136, 15.098], ["Si", 0.0, 15.499, 15.692], ["Si", 0.0, 7.301, 15.771], ["Ni", 1.904, 3.056, 15.811], ["Si", 1.904, 5.368, 16.262], ["Si", 1.904, 13.604, 16.326], ["Ni", 0.0, 9.643, 16.383], ["Si", 0.0, 11.875, 16.963], ["Si", 0.0, 3.635, 16.994], ["Ni", 1.904, 15.793, 17.066], ["Si", 1.904, 10.009, 17.615], ["Ni", 0.0, 5.879, 17.638], ["Si", 1.904, 1.86, 17.708], ["Si", 0.0, 8.159, 18.204], ["Ni", 1.904, 12.251, 18.255], ["Si", 0.0, 0.094, 18.277], ["Si", 1.904, 6.326, 18.849], ["Si", 1.904, 14.463, 18.924], ["Ni", 0.0, 2.329, 18.977], ["Ni", 1.904, 8.587, 19.479], ["Si", 0.0, 12.674, 19.518], ["Si", 0.0, 4.571, 19.542], ["Si", 1.904, 10.841, 20.115], ["Ni", 0.0, 14.904, 20.189], ["Si", 1.904, 2.769, 20.195], ["Si", 0.0, 9.037, 20.752], ["Ni", 1.904, 5.012, 20.807], ["Si", 0.0, 0.974, 20.838], ["Si", 1.904, 15.338, 21.444], ["Si", 1.904, 7.257, 21.389], ["Ni", 0.0, 11.286, 21.391], ["Si", 0.0, 5.458, 22.057], ["Si", 0.0, 13.522, 22.061], ["Ni", 1.904, 1.415, 22.096], ["Si", 1.904, 11.727, 22.674], ["Si", 1.904, 3.662, 22.702], ["Ni", 0.0, 7.704, 22.668], ["Si", 0.0, 1.862, 23.349], ["Si", 0.0, 9.941, 23.305], ["Ni", 1.904, 13.969, 23.326], ["Si", 1.904, 8.141, 23.944], ["Si", 1.904, 0.052, 23.977], ["Ni", 0.0, 4.109, 23.963], ["Si", 0.0, 14.416, 24.597], ["Si", 0.0, 6.355, 24.577], ["Ni", 1.904, 10.383, 24.581], ["Si", 1.904, 4.547, 25.23], ["Si", 1.904, 12.617, 25.223], ["Ni", 0.0, 0.504, 25.238], ["Si", 0.0, 10.82, 25.857], ["Si", 0.0, 2.751, 25.861], ["Ni", 1.904, 6.79, 25.85], ["Si", 1.904, 0.944, 26.507], ["Si", 1.904, 9.033, 26.491], ["Ni", 0.0, 13.063, 26.487]], "upper_crystal": {"fills_the_heights_above_A": 26.805, "vectors_A": [[3.8085, 0.0, 0.0], [0.0, 16.1583, 0.0], [-1.9043, 6.2838, 0.6348]], "atoms_A": [["Ni", 1.904, 4.979, 20.775], ["Si", 1.904, 3.633, 22.679], ["Si", 1.904, 0.94, 26.488]]}}, "run_times": ["r²SCAN relaxation between two leads, in our DFT code (192 atoms): 206 s on 32 vCPUs (Intel Xeon).", "r²SCAN transmission in our DFT code (267 atoms): 284 s on one H100.", "PBEsol transmission in our DFT code (267 atoms): 214 s on one H100.", "LAK transmission in our DFT code (267 atoms): 490 s on one H100."]}